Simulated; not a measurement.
{"formula": "SrFe12O19", "space_group": "P6_3/mmc", "property": "magnetic ground state among collinear orders", "method": {"name": "r²SCAN+U (U = 2.5 eV on Fe)", "program": "dft", "known_error": "On oxides and halides with a U in our tests, it told rightly whether a magnet has a net moment or is an antiferromagnet in 158 of 184, missed measured ordered moments by 0.3 μB on average, and gave an order to 10 of 11 that really have none. Its competing phases and elements may have used any of our builds. Put on one zero, their energies agreed within 0.13 meV per atom in nine of ten, but about one magnetic run in fifty ended in another state."}, "notes": ["The moments are spins alone, and a site's is that within a sphere whose radius is about 0.4 of its atom's shortest bond.", "A label such as Fe1 counts that element's sites, in the structure's order.", "In our tests on oxides, the gap in r²SCAN with a U missed measured ones by 0.5 eV on average, and was about as often too wide as too narrow."], "caution": "Some of these results are doubtful; see the notes after them.", "structure": {"cell": {"a": 5.901, "c": 23.041}, "sites": [["Sr", "2c", "1/3", "2/3", 0.25], ["Fe", "2a", 0, 0, 0], ["Fe", "2b", 0, 0, 0.25], ["Fe", "4f", "1/3", "2/3", 0.5272], ["Fe", "4f", "1/3", "2/3", 0.6909], ["Fe", "12k", 0.1688, 0.3376, 0.1092], ["O", "4e", 0, 0, 0.1521], ["O", "4f", "1/3", "2/3", 0.0553], ["O", "6h", 0.8181, 0.6362, 0.25], ["O", "12k", 0.1569, 0.3138, 0.5526], ["O", "12k", 0.4957, 0.9914, 0.1514]], "relaxed_in": "r²SCAN+U (U = 2.5 eV on Fe)", "starting_structure": "a measured one from the Crystallography Open Database"}, "values": {"magnetic_order": "ferrimagnetic", "kind_of_order_is_decided_in_this_method": true, "net_moment_μB_per_formula_unit": 20.0, "magnetisation_T": 0.67, "site_moments_μB": {"Fe1": 3.96, "Fe2": 3.73, "Fe3": -3.74, "Fe4": -3.9, "Fe5": 3.89, "O1": 0.38, "O2": 0.09, "O4": 0.09, "O5": 0.19}, "list_of_orders": [{"order": "the ground state's order (spins opposed in none of the Fe4–Fe4 pairs at 2.74 Å, none of the Fe1–Fe5 pairs at 3.07 Å, all of the Fe1–Fe3 pairs at 3.50 Å, all of the Fe4–Fe5 pairs at 3.52 Å, none of the Fe2–Fe5 pairs at 3.68 Å and all of the Fe2–Fe4 pairs at 3.70 Å)", "energy_meV_per_magnetic_atom": -224}, {"order": "spins opposed in all of the Fe4–Fe4 pairs at 2.74 Å, none of the Fe1–Fe5 pairs at 3.07 Å, all of the Fe1–Fe3 pairs at 3.50 Å, all of the Fe4–Fe5 pairs at 3.52 Å, half of the Fe2–Fe5 pairs at 3.68 Å and half of the Fe2–Fe4 pairs at 3.70 Å", "energy_meV_per_magnetic_atom": -207}, {"order": "spins opposed in none of the Fe4–Fe4 pairs at 2.74 Å, none of the Fe1–Fe5 pairs at 3.07 Å, all of the Fe1–Fe3 pairs at 3.50 Å, half of the Fe4–Fe5 pairs at 3.52 Å, half of the Fe2–Fe5 pairs at 3.68 Å and all of the Fe2–Fe4 pairs at 3.70 Å", "energy_meV_per_magnetic_atom": -196}, {"order": "parallel spins", "energy_meV_per_magnetic_atom": 0}]}, "measured": ["The measured magnetic order is ferrimagnetic, by SQUID magnetometry, on a polycrystal (Hu et al., ACS Applied Materials & Interfaces, 2022).", "A real order can be non-collinear, or repeat over a longer distance than any of the few arrangements that are calculated.", "Measured: saturation magnetisation 0.461 T (magnetoplumbite).", "Measured: saturation magnetisation 0.478 T (hexagonal ferrite, 293 K).", "Measured: saturation magnetisation 0.45 T (ceramic, 300 K, Grade 8 sintered magnet).", "Measured: saturation moment per atom 0.631 μB (hexaferrite).", "Measured: saturation moment per atom 0.616 μB (M-type, magnetoplumbite, single crystal, 0 K).", "Measured: saturation moment per atom 0.631 μB (M-type hexagonal ferrite, per formula unit, at 0 K)."], "ground_state": {"method": "r²SCAN+U", "program": "dft", "energy_above_hull_meV_per_atom": 1}, "notes_on_the_results": {"notes": ["By their coarse meshes of k-points, the list's energies can be several meV off.", "Spins are parallel out to 3.05 Å, and opposed in all of the Fe1–Fe3 pairs at 3.46 Å and in all of the Fe4–Fe5 pairs at 3.50 Å.", "This is the lowest state found from 87 collinear starts. The list's distances and energies, per Fe, are from rougher runs with fewer k-points, on the structure relaxed from parallel spins. With the two compared states relaxed and with the full k-points, this state lies 234 meV per Fe below parallel spins. The list leaves out further states, from −194 up."]}}